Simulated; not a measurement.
{"material": "amorphous Hf₉₂Ta₈ oxide", "family": "amorphous high-κ oxides", "design": {"base": "Hf", "second": "Ta", "second_percent": 8, "third": null, "third_percent": 0, "fourth": null, "fourth_percent": 0, "nitrogen": 0}, "nominal_atomic_percent": {"Hf": 30.26, "O": 67.11, "Ta": 2.63}, "method": "One cell of this glass, which learned potentials quenched from the melt and DFT then relaxed. One cell's values scatter about the glass's. Springs kept the hot anions from pairing. So fast a quench leaves more disorder than a real glass has, and the composition may really crystallise or unmix. VASP then calculated the cells in r²SCAN+rVV10 at one k-point, without spin. A cell counts as relaxed if no force is over 0.15 eV/Å. A learned potential proposes how the ions follow a strain or a field, and directions in which it slides are pinned. That can leave one cell's modulus a fifth too high. The moduli are Voigt's averages, an upper bound. Neighbours are counted within 1.32 times the cation's usual distance to its three nearest anions, and their means are over the cations. The mean bond length averages each kind of bond's median. The formation energy is from the elements' crystals and molecules, whose runs had their own cutoff and k-meshes, with no correction. The electrons' responses are plain r²SCAN's. The spectrum is of independent electrons on a finer mesh, with the empty bands raised by HSE06's shift. Tauc's line is fitted where α is 30,000 to 200,000 per cm, and no gap is given where it ends well below the cells' lowest transitions. The index is at 633 nm, from ε∞ in a finite field, with that spectrum's dispersion.", "check_against_measurements": {"summary": "Against measurements on dense films and bulk glasses of oxides and oxynitrides, this method's mean error, and its root-mean-square error in a change, were: density 1% low and 5% (45 cases); Young's modulus 18% low and 21% (29 cases); index 1% high and 3% (34 cases); dielectric constant κ 3% low and 37% (76 cases); Tauc gap 13% low and 23% (31 cases, and 1 with no value). Over amorphous materials of all sorts, they were 1% high and 2% for 50 bond lengths, and 1% high and 13% for 53 coordination numbers. No formation energy or thermal conductivity was compared.", "properties": {"density": {"bar": "met", "least_change_taken_as_resolved": "12%"}, "Young's modulus": {"bar": "missed, with an error in a change of 21% (23% among films), against a bar of 11% and 64% for predicting no change", "least_change_taken_as_resolved": "26%"}, "refractive index": {"bar": "missed, with an error in a change of 4.1% among films, against a bar of 3.5% and 19% for predicting no change", "least_change_taken_as_resolved": "7%"}, "dielectric constant κ": {"bar": "missed, with an error in a change of 37% (45% among films), against a bar of 15% and 90% for predicting no change", "least_change_taken_as_resolved": "57%"}, "Tauc gap": {"bar": "missed, with an error in a change of 23%, against a bar of 9% and 39% for predicting no change", "least_change_taken_as_resolved": "26%"}, "mean bond length": {"bar": "missed, with an error in a change of 2.7% among films, against a bar of 2% and 22% for predicting no change", "least_change_taken_as_resolved": "4%"}, "mean coordination number": {"bar": "missed, with an error in a change of 13% (15% among films), against a bar of 10% and 69% for predicting no change", "least_change_taken_as_resolved": "17%"}}}, "atoms_in_the_cell": {"Hf": 29, "O": 68, "Ta": 4}, "density_g_per_cm3": 9.41, "youngs_modulus_gpa": 149.145, "mean_coordination": 6.364, "mean_bond_length_angstrom": 2.092, "formation_energy_ev_per_atom": -3.637, "bulk_modulus_gpa": 142.498, "shear_modulus_gpa": 56.257, "failures": [], "structure_from_the_learned_potential": {"cubic_cell_side_angstrom": 10.766, "positions_angstrom": {"Hf": [[2.532, 6.608, 1.759], [7.914, 6.094, 9.148], [10.096, 8.013, 7.454], [0.682, 4.577, 4.323], [5.873, 6.435, 1.373], [4.268, 9.273, 2.131], [0.863, 5.97, 9.339], [1.052, 1.155, 3.445], [8.476, 1.179, 2.993], [9.68, 0.464, 6.511], [9.339, 5.959, 1.675], [3.515, 3.304, 6.161], [4.173, 8.642, 9.069], [1.218, 9.022, 10.731], [4.691, 5.374, 9.342], [9.495, 0.349, 10.446], [10.594, 3.104, 0.996], [2.583, 3.069, 9.168], [4.885, 9.993, 5.85], [8.089, 8.454, 4.653], [8.129, 8.923, 1.318], [4.388, 1.464, 3.489], [7.609, 3.075, 10.568], [1.782, 0.209, 8.017], [3.269, 3.512, 1.577], [7.235, 9.84, 8.309], [9.822, 3.541, 7.63], [8.031, 4.835, 4.499], [5.656, 6.897, 6.303]], "O": [[8.537, 9.436, 6.361], [0.101, 1.7, 7.46], [8.734, 3.994, 1.361], [4.109, 5.346, 0.932], [3.848, 6.798, 7.913], [2.263, 9.147, 8.947], [2.059, 4.829, 2.651], [5.436, 10.27, 9.264], [4.254, 3.802, 8.03], [9.793, 5.415, 3.568], [2.689, 1.502, 2.207], [8.411, 2.122, 6.674], [6.555, 3.957, 5.725], [2.716, 5.071, 9.559], [8.184, 7.992, 8.381], [4.065, 10.217, 3.941], [0.634, 0.066, 9.84], [4.302, 7.231, 2.54], [9.874, 4.291, 5.754], [4.809, 1.848, 5.545], [7.218, 5.724, 2.765], [0.808, 9.856, 3.766], [9.606, 2.39, 10.132], [5.063, 0.527, 1.625], [6.48, 0.332, 6.671], [6.304, 5.93, 8.004], [5.168, 7.244, 10.207], [8.073, 2.856, 4.069], [10.108, 7.851, 5.238], [0.76, 4.015, 8.559], [8.897, 0.189, 8.475], [6.489, 4.927, 10.543], [7.58, 6.567, 5.503], [6.182, 8.488, 1.696], [10.755, 7.933, 9.427], [9.707, 5.924, 8.146], [6.296, 1.772, 9.873], [6.51, 1.051, 3.952], [9.953, 0.927, 4.536], [1.637, 3.08, 0.286], [2.446, 2.124, 4.621], [7.788, 9.863, 10.386], [2.101, 7.137, 10.643], [0.259, 3.058, 3.112], [4.711, 3.298, 2.897], [3.778, 7.998, 5.645], [8.125, 9.968, 3.139], [1.588, 6.803, 4.411], [1.961, 4.651, 5.877], [3.416, 10.316, 7.046], [6.142, 8.536, 4.943], [2.48, 2.137, 7.355], [0.427, 6.978, 1.977], [10.583, 5.229, 0.193], [9.127, 7.796, 2.893], [4.204, 2.854, 10.677], [10.421, 1.156, 1.755], [2.225, 8.676, 2.019], [3.084, 1.026, 9.509], [8.216, 4.027, 8.854], [4.278, 5.438, 5.759], [10.091, 9.437, 0.85], [3.74, 9.654, 0.199], [8.046, 6.978, 0.416], [1.198, 6.902, 7.318], [5.631, 8.644, 7.443], [0.328, 9.804, 7.074], [7.984, 1.378, 1.086]], "Ta": [[4.729, 0.863, 10.505], [0.345, 8.088, 3.602], [2.697, 6.578, 6.167], [6.831, 2.106, 5.579]]}}, "structure_relaxed_by_dft": {"cubic_cell_side_angstrom": 10.723, "positions_angstrom": {"Hf": [[2.508, 6.535, 1.775], [7.878, 6.085, 9.142], [10.05, 7.971, 7.421], [0.718, 4.342, 4.381], [5.869, 6.358, 1.419], [4.248, 9.17, 2.121], [0.888, 5.963, 9.317], [0.979, 1.213, 3.395], [8.493, 1.211, 3.001], [9.633, 0.456, 6.488], [9.334, 5.915, 1.731], [3.411, 3.366, 6.121], [4.148, 8.504, 9.076], [1.245, 9.01, 10.672], [4.679, 5.301, 9.343], [9.463, 0.326, 10.4], [10.549, 3.107, 0.9], [2.569, 3.042, 9.137], [4.832, 9.901, 5.79], [8.071, 8.438, 4.613], [8.101, 8.865, 1.305], [4.749, 1.402, 3.28], [7.544, 3.06, 10.524], [1.757, 0.214, 7.937], [3.308, 3.485, 1.595], [7.177, 9.82, 8.267], [9.772, 3.498, 7.68], [8.079, 4.834, 4.561], [5.657, 6.84, 6.274]], "O": [[8.407, 9.472, 6.313], [0.1, 1.678, 7.455], [8.684, 4.012, 1.271], [4.087, 5.306, 0.942], [3.813, 6.741, 7.906], [2.293, 9.133, 8.849], [2.103, 4.755, 2.725], [5.369, 10.155, 9.223], [4.209, 3.811, 7.972], [9.816, 5.343, 3.595], [2.809, 1.593, 2.478], [8.348, 2.093, 6.706], [6.585, 4.005, 5.833], [2.701, 5.03, 9.579], [8.146, 7.965, 8.343], [4.131, 10.207, 3.856], [0.647, 0.07, 9.798], [4.273, 7.16, 2.559], [9.821, 4.208, 5.785], [4.71, 2.039, 5.282], [7.241, 5.7, 2.807], [0.817, 9.9, 3.774], [9.535, 2.365, 10.015], [5.175, 0.422, 1.517], [6.292, 0.419, 6.712], [6.263, 5.918, 8.008], [5.174, 7.178, 10.223], [7.94, 2.865, 4.081], [10.082, 7.889, 5.216], [0.748, 3.978, 8.601], [8.864, 0.16, 8.434], [6.445, 4.891, 10.537], [7.615, 6.569, 5.538], [6.167, 8.41, 1.729], [0.011, 7.909, 9.402], [9.679, 5.887, 8.157], [6.309, 1.695, 9.736], [6.614, 0.92, 4.06], [9.898, 0.98, 4.525], [1.701, 2.972, 0.339], [1.803, 2.574, 4.738], [7.733, 9.83, 10.348], [2.167, 7.147, 10.59], [0.057, 3.045, 2.947], [4.977, 3.228, 2.635], [3.817, 8.005, 5.641], [8.154, 9.946, 3.079], [1.656, 6.898, 4.404], [1.91, 4.769, 5.988], [3.265, 10.391, 6.769], [6.129, 8.466, 4.89], [2.465, 2.147, 7.318], [0.45, 6.928, 1.982], [10.644, 5.184, 0.247], [9.109, 7.746, 2.881], [4.235, 2.838, 10.601], [10.434, 1.086, 1.677], [2.187, 8.613, 2.071], [3.083, 1.005, 9.429], [8.143, 4.027, 8.83], [4.248, 5.442, 5.689], [10.059, 9.361, 0.83], [3.639, 9.611, 0.222], [8.032, 6.919, 0.433], [1.176, 6.929, 7.311], [5.579, 8.595, 7.418], [0.29, 9.758, 7.048], [7.977, 1.413, 1.092]], "Ta": [[4.73, 0.837, 10.389], [0.397, 8.108, 3.564], [2.668, 6.612, 6.149], [6.768, 2.147, 5.638]]}}, "run_times": ["melt and quench on the learned potential PET-MAD-S 1.6 (with VASP's single points, to correct its pressure), 6 runs (100 to 101 atoms): 3,128 to 9,384 s each on 4 vCPUs (AMD EPYC, Intel Xeon).", "r²SCAN+rVV10 relaxation in VASP, 6 runs (100 to 101 atoms): 362 to 1,089 s each on 16 vCPUs (AMD EPYC).", "r²SCAN response to a field in VASP, 4 runs (100 to 101 atoms): 879 to 1,934 s each on 16 vCPUs (AMD EPYC, Intel Xeon).", "r²SCAN+rVV10 force constants in VASP, 4 runs (100 to 101 atoms): 587 to 951 s each on 16 vCPUs (AMD EPYC, Intel Xeon).", "r²SCAN+rVV10 elastic constants in VASP, 6 runs (100 to 101 atoms): 887 to 1,395 s each on 16 vCPUs (AMD EPYC, Intel Xeon).", "HSE06 levels in VASP, 4 runs (100 to 101 atoms): 216 to 419 s each on 16 vCPUs (AMD EPYC, Intel Xeon).", "r²SCAN optical spectrum in VASP, 4 runs (100 to 101 atoms): 643 to 1,176 s each on 16 vCPUs (AMD EPYC, Intel Xeon)."]}